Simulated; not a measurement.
{"formula": "ScZrIrPt", "space_group": "F-43m", "property": "optical response and colour of a metal", "method": {"name": "r²SCAN", "program": "dft", "known_error": "In our tests on 21 metals, its reflectance near 633 nm missed the measured one by 4 percentage points in the median, but by 19 to 28 in copper, TiN and AuAl₂, and in an earlier test by 38 in VN."}, "notes": ["The spectrum is that of independent particles, without local fields or spin–orbit coupling. The free electrons' damping isn't calculated, but taken as 0.1 eV. The transitions between bands are smeared by 0.1 eV, and their lifetimes, which would smooth peaks and dips, are left out.", "A reflectance is a flat surface's at normal incidence, and the colour is that of its mirror reflection in daylight. They and ε are means over polarisations. The film is free-standing and has that mean ε, and the sunlight is AM1.5G. The sphere is far smaller than the wavelength, and a value for a range is a mean over photon energy. The dip is the lowest clear local minimum from 390 to 750 nm, and its place is only rough.", "The lowest plasmon is taken as the first energy at which ε₁ rises through zero with an ε₂ under 2, or under 5 if that zero is sharp. The strongest peak of energy loss can lie far higher. Over 8 eV ε₁ often grazes zero, so the plasmon can be many eV wide, and another zero could have counted. Its energy hasn't been tested against measurement."], "values": {"unscreened_plasma_energy_of_free_electrons_eV": 6.0, "lowest_plasmon_eV": 10.24, "interband_onset_eV": null, "reflectance_percent": {"450 nm": 26, "550 nm": 37, "633 nm": 66, "650 nm": 69}, "permittivity_at_633_nm": {"ε1": -7.4, "ε2": 6.6}, "dip_in_reflectance": {"wavelength_nm": 460, "reflectance_percent": 26}, "interband_ε2": {"0.5 eV": 103, "0.75 eV": 28, "1 eV": 17, "1.25 eV": 17, "1.5 eV": 16, "2 eV": 5.7, "3 eV": 7.1, "5 eV": 13}, "plasmonic_quality_−ε1/ε2_at_633_nm": 1.1, "colour_CIELAB": {"L*": 71, "a*": 18, "b*": 20, "C*": 27}, "sunlight_absorbed_by_an_opaque_piece_percent": 37, "daylight_through_a_10_nm_film_percent": 55, "absorption_of_a_small_sphere_in_water_um2_per_um3": {"400 to 700 nm": 23, "700 to 1350 nm": 4.8}, "mean_interband_ε2_from_800_to_2500_nm": 28}, "structure": {"cell": {"a": 6.577}, "sites": [["Sc", "4a", 0, 0, 0], ["Zr", "4b", 0.5, 0.5, 0.5], ["Ir", "4c", 0.25, 0.25, 0.25], ["Pt", "4d", 0.75, 0.75, 0.75]], "relaxed_in": "r²SCAN", "starting_structure": "a calculated one from the Alexandria database"}, "ground_state": {"method": "r²SCAN", "program": "dft", "energy_above_hull_meV_per_atom": 112, "magnetic_order": "none"}, "notes_on_the_results": {"notes": ["The mean ε₁ first rises through zero at 2.32 eV, but with an ε₂ of 5.6 that is too damped to count as a plasmon. The lowest zero that is sharp, or has little loss, is the plasmon at 10.24 eV.", "Up to 8 eV, the mean ε₂ of the transitions between bands has a local peak of 20 at 4.3 eV. It is already over 1 at 0.3 eV, the lowest energy that is looked at, so no onset is given. A clear window, in which it stays under 1 just above the plasmon, is looked for only where the plasmon lies under 5 eV.", "Between 0.5 and 5 eV, a small sphere of it in water absorbs with its most prominent peak at 2.16 eV, where its cross-section for each volume is 40 μm² per μm³ and ε is −2.8 + 5.7i. The sphere's plasmon needs ε₁ near −3.5 and a small ε₂."]}, "run_times": {"this_property": ["r²SCAN single point with independent-particle optics (4 atoms, 1,024 k-points, 73 bands, k·p interpolation between the k-points): 24 s on 4 vCPUs (AMD EPYC)."]}}